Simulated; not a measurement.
{"subject": "Diffusion of one Au adatom on W(100)", "series": ["Adatoms on W(100), in which the adatom changes", "Au adatoms on metals' bcc (100) faces, in which the substrate's metal changes"], "substrate": "The cell has W₉₆ and one adatom, in 12.65 × 12.65 Å at 90°, and is 23.4 Å high. It was cut from the bcc crystal (a = 3.162 Å in r²SCAN+rVV10), and its lowest 32 atoms are held. The clean slab was relaxed in each semilocal method, also from one random shake, after which it distorted by up to 0.27 Å in r²SCAN+rVV10 (which lowers the cell by 1.60 eV). Each method keeps its own lowest structure, and the others' began from r²SCAN+rVV10's. No other reconstruction was tried, whatever the real face does.", "method": {"r²SCAN+rVV10": "Plane-wave PAW in the DFT code, with a cutoff of 450 eV (the middle of a smooth one), 3 × 3 k-points centred on Γ, Gaussian smearing of 0.15 eV extrapolated to zero, and a dipole correction. Sites and saddles were run without spin, unless a test of each found a lower magnetic state. Each site and saddle is converged to 0.03 eV/Å on DFT's own forces, and each saddle's DFT curvature along its path is negative or nearly zero, unless a doubt says otherwise. Forces had an SCF tolerance of 1e-6 eV an atom, which is looser than the default. Each energy had the default, and the program's search for lower electronic states. In a magnetic slab that search keeps the order of the slab's moments.", "PBEsol": "Converged in the same way at its own lattice constant (-0.2%), with a cutoff of 420 eV. Its points began at r²SCAN+rVV10's, and it had no search of its own for other sites or paths.", "RPBE": "Converged in the same way at its own lattice constant (+1.1%), with a cutoff of 420 eV. Its points began at r²SCAN+rVV10's, and it had no search of its own for other sites or paths.", "search": "The learned potential PET-MAD-S v1.6.0 and then PET-OMat-S v1.0.0, corrected to this case's 15 r²SCAN+rVV10 points, proposed the structures. From 9 unlike places it found 1 site and traced 2 paths between sites, and 3 exchanges with one surface atom, of which DFT followed the lowest if it came within about 0.6 eV of the hops. Every energy here is DFT's, but which sites a saddle joins, and the stability of each point in other directions, rest on that corrected potential. An exchange that DFT didn't follow can still end far below the adatom's lowest site.", "left_out": "The energies have no zero-point or thermal part, and no spin–orbit coupling. The cell is neutral, and the surface has no defects but those named."}, "known_errors": ["Against 87 measured barriers on flat faces, mostly of metals, r²SCAN+rVV10's median error is 26% (0.08 eV), more often too high than too low, which misses our mark of 20%. Between cases that share an adatom or a substrate and differ by over 0.1 eV, it has the right order in 169 of 186 pairs, with a mean error of 47% of the mean difference. The measurements have errors too, and those of different laboratories sometimes differ severalfold. On the 67 that all three have, the median errors are 25% in r²SCAN+rVV10, 26% in PBEsol and 19% in RPBE.", "Against 26 measured adsorption energies of metal atoms, nearly all on metals, r²SCAN+rVV10's median error is 26% (0.53 eV; always guessing the measured median gives 15%), and it binds too strongly in 21. That misses our mark of 10%.", "A harder search from other starts, begun on another potential, was made for 24 random cases of this sort. It changed none of 31 barriers by over 0.03 eV, and 2 more had a value in only one of the searches. Rearranged structures are only met by chance, and it met one over 0.1 eV below the usual search's lowest in 1 of those cases. In one its lowest site was 1.6 eV (20%) higher.", "In 15 random cases on flat metals, two more layers with a finer k-mesh and more vacuum changed barriers by a mean of 0.01 eV (2% of their mean size) and at most 0.03 eV, and adsorption energies by a mean of 0.04 eV (1% or less of their mean size) and at most 0.14 eV. In 1 case the larger cell gave no barrier. In one more the two cells' lowest sites were unlike structures, 2.8 eV apart.", "In 11 random cases on flat metals, a wider cell changed barriers by a mean of 0.01 eV (3% of their mean size) and at most 0.07 eV, and adsorption energies by a mean of 0.04 eV (1% of their mean size) and at most 0.11 eV. In one more the two cells' lowest sites were unlike structures, 1.1 eV apart."], "meanings": "An adsorption energy is from the clean slab and the free atom, and is negative where the atom binds. A barrier for hopping is the highest saddle on the lowest route that was found from the adatom's lowest site to a copy of it, less that site's energy. A structure counts as rearranged, and not as a site, if an atom of the slab has left its place, or if the adatom lies over 2 Å below where it would touch the slab from above (by covalent radii).", "doubts": ["Some of these results are doubtful; see the notes after them."], "energies_eV": {"barrier for hopping, in the easiest direction": {"r²SCAN+rVV10": 0.449, "PBEsol": 0.514, "RPBE": 0.25}, "barrier for hopping, in any other direction": {"r²SCAN+rVV10": 0.493, "PBEsol": 0.553, "RPBE": 0.385}, "adsorption energy": {"r²SCAN+rVV10": -4.653, "PBEsol": -4.567, "RPBE": -3.531}}, "agreement_between_methods": ["The barrier for hopping spans 0.264 eV among these 3 methods, or 65% of their mean size.", "The adsorption energy spans 1.122 eV among these 3 methods, or 26% of their mean size.", "They agree on the sign of each energy that more than one of them gives."], "rates_per_second": {"about": "At 25, 100, 250 and 400 °C, for crossing one copy of that saddle from the site that its barrier counts from, by transition-state theory with no tunnelling or recrossing. Every method takes r²SCAN+rVV10's prefactors, which treat the adatom alone, on a held slab, as a quantum harmonic oscillator. The prefactors haven't been checked against measurements, and an error of 0.1 eV in a barrier changes a rate 49-fold at 25 °C and 5.6-fold at 400 °C.", "hopping, in the easiest direction": {"prefactor": "1.3e12, 1.3e12, 1.3e12, 1.3e12 (from vibrations of 1.5, 1.9 and 2.8 THz at the site, and 1.8 and 3.6 THz across the saddle)", "r²SCAN+rVV10": "3.3e4, 1.1e6, 6.0e7, 5.6e8", "PBEsol": "2.6e3, 1.5e5, 1.4e7, 1.8e8", "RPBE": "7.6e7, 5.4e8, 5.0e9, 1.7e10", "fastest_over_slowest": "2.9e4, 3.7e3, 3.5e2, 95"}, "hopping, in any other direction": {"prefactor": "1.2e12, 1.2e12, 1.2e12, 1.2e12 (from vibrations of 1.5, 1.9 and 2.8 THz at the site, and 2.1 and 3.2 THz across the saddle)", "r²SCAN+rVV10": "5.5e3, 2.6e5, 2.1e7, 2.4e8", "PBEsol": "5.3e2, 4.0e4, 5.6e6, 8.6e7", "RPBE": "3.7e5, 7.5e6, 2.3e8, 1.6e9", "fastest_over_slowest": "6.9e2, 1.9e2, 42, 18"}}, "routes_in_r²SCAN+rVV10": {"barrier for hopping, in the easiest direction": "On the corrected potential the route has 2 moves, of 3.6 and 3.6 Å, and advances by (3.2, 3.2) Å.", "barrier for hopping, in any other direction": "On the corrected potential the route has 2 moves, of 3.6 and 2.7 Å, and advances by (3.2, -3.2) Å."}, "sites_and_saddles_in_r²SCAN+rVV10": {"lowest site": {"place": "a fourfold hollow", "nearest_neighbours_A": "1 W at 2.76, 3 W at 2.83, 1 W at 3.22", "height_over_the_clean_slab's_outermost_atom_A": 1.69, "most_displaced_atom_of_the_slab": "W, by 0.05 Å", "adatom's_Bader_charge_e": -0.72, "adatom's_Hirshfeld_moment_muB": 0.01, "cell's_moment_muB": 13.6, "change_in_the_work_function_eV": 0.06, "atoms_around_the_adatom_A": "Au 0.00 0.00 0.00; W 1.56 -1.56 -1.66; W -1.61 1.61 -1.68; W 1.15 1.98 -1.66; W -1.98 -1.15 -1.66; W -0.20 0.20 -3.21"}, "saddle of the hop in the easiest direction": {"energy_over_the_lowest_site_eV": 0.449, "place": "a bridge", "nearest_neighbours_A": "2 W at 2.64", "height_over_the_clean_slab's_outermost_atom_A": 2.27, "most_displaced_atom_of_the_slab": "W, by 0.04 Å", "adatom's_Bader_charge_e": -0.56, "adatom's_Hirshfeld_moment_muB": 0.0, "cell's_moment_muB": 13.63, "change_in_the_work_function_eV": -0.07, "adatom's_rough_share_of_the_motion_along_the_path": 1.0, "atoms_around_the_adatom_A": "Au 0.00 0.00 0.00; W -1.38 -0.17 -2.24; W 1.38 0.18 -2.24; W 0.02 -1.60 -3.76; W -0.02 1.61 -3.76; W -1.78 -2.95 -2.27; W 1.77 2.96 -2.27"}, "saddle of the hop in another direction": {"energy_over_the_lowest_site_eV": 0.493, "place": "a bridge", "nearest_neighbours_A": "2 W at 2.65", "height_over_the_clean_slab's_outermost_atom_A": 2.01, "most_displaced_atom_of_the_slab": "W, by 0.06 Å", "adatom's_Bader_charge_e": -0.6, "adatom's_Hirshfeld_moment_muB": 0.0, "change_in_the_work_function_eV": -0.03, "adatom's_rough_share_of_the_motion_along_the_path": 0.98, "atoms_around_the_adatom_A": "Au 0.00 0.00 0.00; W 0.16 -1.73 -1.99; W -0.16 1.73 -1.99; W -2.92 1.38 -1.99; W 2.92 -1.38 -1.99; W -1.56 -0.02 -3.53; W 1.56 0.02 -3.53; W -3.33 -1.41 -2.02; W 3.34 1.41 -2.02"}}, "clean_surface": {"work_function_eV": {"r²SCAN+rVV10": 4.43, "PBEsol": 4.42, "RPBE": 4.17}, "top_layer's_d_band_centre_from_the_Fermi_level_eV": {"r²SCAN+rVV10": {"W": 0.11}}, "largest_Hirshfeld_moment_of_an_atom_muB": {"r²SCAN+rVV10": 0.47, "PBEsol": 0.0, "RPBE": 0.0}}, "free_atom": {"moment_muB": {"r²SCAN+rVV10": 1.0, "PBEsol": 1.0, "RPBE": 1.0}}, "notes_on_the_results": {"doubts": ["For the saddle of the hop in another direction, the program warned in r²SCAN+rVV10 that a lower magnetic state may exist.", "For the clean slab, the program warned in r²SCAN+rVV10 that a lower electronic state was seen but not reached.", "The clean slab is magnetic in r²SCAN+rVV10 (up to 0.47 μB on an atom), but not in PBEsol and RPBE. That magnetism may be an error of the functional, which its values then carry."]}, "run_times": ["r²SCAN+rVV10 relaxation of a bulk metal in the DFT code (1 atoms): 9 s on 8 vCPUs (AMD EPYC).", "r²SCAN+rVV10 relaxation of a clean slab (96 atoms): 1,709 s on 16 vCPUs (AMD EPYC).", "search for sites and paths on the learned potential PET-MAD-S v1.6.0 (97 atoms): 249 s on 8 vCPUs (AMD EPYC).", "r²SCAN+rVV10 single points that steer the search in the DFT code, 3 runs (97 atoms): 387 to 494 s each on 16 vCPUs (Intel Xeon, Intel Xeon 6975P-C).", "search for sites and paths on the learned potential PET-OMat-S v1.0.0, corrected to the DFT points so far, 2 runs (97 atoms): 314 to 352 s each on 8 vCPUs (AMD EPYC).", "r²SCAN+rVV10 points that settle a minimum, and its search for lower states, in the DFT code (97 atoms): 8,322 s on 16 vCPUs (Intel Xeon 6975P-C).", "convergence of a site or saddle in the DFT code, with no result as it ran out of memory: 9,867 s on 16 vCPUs (Intel Xeon).", "r²SCAN+rVV10 points that settle a saddle, and its search for lower states, in the DFT code (97 atoms): 9,079 s on 32 vCPUs (AMD EPYC).", "r²SCAN+rVV10 points that settle a saddle, and its search for lower states, in the DFT code (97 atoms): 13,957 s on 16 vCPUs (Intel Xeon).", "r²SCAN+rVV10 single point of a clean slab, with the search for lower states, in the DFT code (96 atoms): 4,902 s on 16 vCPUs (AMD EPYC).", "r²SCAN+rVV10 states of a free atom in the DFT code (1 atoms): 21 s on 8 vCPUs (AMD EPYC).", "r²SCAN+rVV10 single points for the adatom's vibrations in the DFT code, 3 runs (97 atoms): 463 to 1,568 s each on 16 vCPUs (AMD EPYC).", "PBEsol relaxation of a bulk metal in the DFT code (1 atoms): 8 s on 8 vCPUs (AMD EPYC).", "PBEsol relaxation of a clean slab, 2 runs (96 atoms): 51 to 537 s each on 16 vCPUs (AMD EPYC).", "PBEsol single point of a clean slab, with the search for lower states, in the DFT code (96 atoms): 509 s on 16 vCPUs (AMD EPYC).", "PBEsol states of a free atom in the DFT code (1 atoms): 10 s on 8 vCPUs (AMD EPYC).", "PBEsol points that settle a minimum, and its search for lower states, in the DFT code (97 atoms): 1,077 s on 16 vCPUs (Intel Xeon).", "PBEsol points that settle a saddle, and its search for lower states, in the DFT code, 2 runs (97 atoms): 1,472 to 1,863 s each on 16 vCPUs (Intel Xeon).", "RPBE relaxation of a bulk metal in the DFT code (1 atoms): 7 s on 8 vCPUs (AMD EPYC).", "RPBE relaxation of a clean slab, 2 runs (96 atoms): 40 to 506 s each on 16 vCPUs (AMD EPYC).", "RPBE single point of a clean slab, with the search for lower states, in the DFT code (96 atoms): 444 s on 16 vCPUs (AMD EPYC).", "RPBE states of a free atom in the DFT code (1 atoms): 9 s on 8 vCPUs (AMD EPYC).", "RPBE points that settle a minimum, and its search for lower states, in the DFT code (97 atoms): 1,518 s on 16 vCPUs (Intel Xeon).", "RPBE points that settle a saddle, and its search for lower states, in the DFT code, 2 runs (97 atoms): 740 to 971 s each on 16 vCPUs (Intel Xeon)."]}